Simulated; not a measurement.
{"formula": "ScNbO4", "space_group": "P2/c", "property": "shifts of the vibrations at Γ with pressure", "method": {"name": "harmonic modes at Γ, from force constants by perturbation theory in r²SCAN, in cells with 2% less and more volume, with the shape and atoms relaxed", "program": "The DFT code, with our own scripts for the modes and their slopes", "known_error": "In our tests on 14 insulators without moments, half of 62 measured slopes, all under 10 cm⁻¹ per GPa, were met within 0.4, and nine in ten within 1.1."}, "notes": ["A Grüneisen parameter is −d ln ν/d ln V, and a slope is that times the frequency over the bulk modulus, both at zero pressure and 0 K.", "In our tests, two codes' Grüneisen parameters differed by up to 0.15 for lines above 170 cm⁻¹, and mostly by up to 0.4 for those from 90 to 150, and none under 90 was compared. For a line near 90 cm⁻¹ that pressure softens fast, they were −5.9 and −4.4.", "Polar modes are taken at their transverse frequencies.", "The cell's angles change too, so the axes' changes needn't add up to the volume's.", "The remaining notes are on the crystal's structure and ground state.", "In a wide-gap oxide of Ti, V, Nb, Ta, Mo or W, the gap in r²SCAN is typically 0 to 15% below the measured edge of absorption, by our tests."], "values": {"highest_mode_slope_cm-1_per_GPa": 4.3, "highest_mode_gruneisen_parameter": 0.92, "least_gruneisen_parameter_of_modes_from_50_cm-1": -4.0, "modes": [{"frequency_cm-1": 140, "symmetry": "Bg", "allowed_in": "Raman", "gruneisen_parameter": 1.8, "slope_cm-1_per_GPa": 1.4, "kinetic_energy_and_motion": "Nb 70%, Sc 19%"}, {"frequency_cm-1": 149, "symmetry": "Ag", "allowed_in": "Raman", "gruneisen_parameter": -0.4, "slope_cm-1_per_GPa": -0.3, "kinetic_energy_and_motion": "Nb 49%, Sc 29%, O 22%"}, {"frequency_cm-1": 164, "symmetry": "Bu", "allowed_in": "infrared", "gruneisen_parameter": -4.0, "slope_cm-1_per_GPa": -3.7, "kinetic_energy_and_motion": "O 79%, Sc 21%"}, {"frequency_cm-1": 278, "symmetry": "Ag", "allowed_in": "Raman", "gruneisen_parameter": -0.44, "slope_cm-1_per_GPa": -0.7, "kinetic_energy_and_motion": "O 83%"}, {"frequency_cm-1": 294, "symmetry": "Ag", "allowed_in": "Raman", "gruneisen_parameter": 1.53, "slope_cm-1_per_GPa": 2.5, "kinetic_energy_and_motion": "Sc 51%, Nb 27%, O 22%"}, {"frequency_cm-1": 361, "symmetry": "Ag", "allowed_in": "Raman", "gruneisen_parameter": 0.67, "slope_cm-1_per_GPa": 1.4, "kinetic_energy_and_motion": "O 93%"}, {"frequency_cm-1": 415, "symmetry": "Ag", "allowed_in": "Raman", "gruneisen_parameter": 0.89, "slope_cm-1_per_GPa": 2.1, "kinetic_energy_and_motion": "O 96%"}, {"frequency_cm-1": 505, "symmetry": "Ag", "allowed_in": "Raman", "gruneisen_parameter": 1.35, "slope_cm-1_per_GPa": 3.9, "kinetic_energy_and_motion": "O 96%; stretches Nb–O"}, {"frequency_cm-1": 617, "symmetry": "Ag", "allowed_in": "Raman", "gruneisen_parameter": 1.34, "slope_cm-1_per_GPa": 4.7, "kinetic_energy_and_motion": "O 92%; stretches Nb–O"}, {"frequency_cm-1": 820, "symmetry": "Ag", "allowed_in": "Raman", "gruneisen_parameter": 0.92, "slope_cm-1_per_GPa": 4.3, "kinetic_energy_and_motion": "O 96%; stretches Nb–O"}], "other_modes_as_cm-1_and_gruneisen_parameter": [[182, 0.08], [203, 1.18], [229, -1.83], [241, 0.48], [243, 1.17], [243, 0.69], [281, 2.68], [300, 0.72], [303, -0.01], [330, -0.17], [360, 2.38], [379, 1.5], [400, 2.18], [409, 1.31], [443, 2.23], [469, 1.7], [488, 1.56], [532, 1.62], [595, 1.47], [599, 1.42], [612, 1.81], [655, 1.48], [761, 0.93]], "bulk_modulus_GPa": 177, "percent_change_of_axes_for_1_percent_of_volume": {"a": 0.19, "b": 0.49, "c": 0.31}}, "structure": {"cell": {"a": 4.822, "b": 5.688, "c": 5.092, "beta": 91.07}, "sites": [["Sc", "2e", 0, 0.1824, 0.25], ["Nb", "2f", 0.5, 0.6839, 0.25], ["O", "4g", 0.2361, 0.1144, 0.5927], ["O", "4g", 0.2815, 0.3938, 0.0622]], "relaxed_in": "r²SCAN", "starting_structure": "a calculated one from the Materials Project"}, "ground_state": {"method": "r²SCAN", "program": "dft", "energy_above_hull_meV_per_atom": 0, "magnetic_order": "none"}, "notes_on_the_results": {"notes": ["A separate calculation of its harmonic spectrum, by frozen waves, found no imaginary mode at its own wavevectors."]}, "run_times": {"this_property": ["r²SCAN relaxation in a fixed cell, 7 runs (12 atoms, 300 k-points): from 18 s (3 steps) to 40 s (6 steps) on 16 vCPUs (AMD EPYC), summing to 3.2 min.", "r²SCAN DFPT Γ-point phonons with their ground state, 3 runs (12 atoms, 72 k-points): 64 to 93 s each on 16 vCPUs (AMD EPYC), summing to 3.7 min.", "Together these used 1.8 vCPU-hours."]}}